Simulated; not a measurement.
{"material": "amorphous SiO₂/largely crystalline HfO₂ with an oxide layer of 75% Lu and 25% Ge", "family": "dipole layers between amorphous silica and largely crystalline hafnia", "design": {"dopant": "Ge", "codopant": "Lu", "share": 75}, "added_cations_1e14_per_cm2": {"Ge": 1.81, "Lu": 5.44}, "method": "Learned potentials made this structure. NEP89 quenched the two films, and PET-MAD relaxed them, and then, with every mass set to 25 u, melted the middle of the stack at 5000 K, held it at 3200 K for 4.5 ps, cooled it to 1400 K in 9 ps and then to 100 K, and relaxed it. r²SCAN at 500 eV (PAW, Γ point, dipole correction) then relaxed it for up to 12 steps, towards 0.12 eV/Å. Atoms tagged 0 stayed where the potentials put them, and those tagged 2 moved as one body. The undoped stacks' and crystalline oxides' values were calculated beforehand in the DFT code, with the same PAW files. A threshold shift is the vacuum step of a blank, which is the same stack with a layer of HfO₂, less this stack's.", "check_against_measurements": "This method missed its check: for six elements, differences between mean shifts were 0.32 V off, where 0.25 was allowed and predicting no change gives 0.44. That supports a large change's direction, and not its size. The other quantities are unchecked. No measured shift was compared for Ge. No measured shift was compared for Lu.", "limits": "There is no silicon channel, gate metal or fixed charge, and the layer was put at the interface by hand. The potentials have no explicit long-range electrostatics. PET-MAD's energies favour large dipoles more than r²SCAN's do, so it probably exaggerates differences between layers. The slab's free faces can set its gap. The melt's height is fixed by an assumed volume for each oxide, which the added thickness mostly repeats.", "note": "This is one small glass. Its step scatters from glass to glass by 0.6 to 1.2 V, depending on the layer, so only the mean of many is a prediction. A state's shares are as the DFT code divides it among the atoms, and another division would give other shares.", "zero_of_the_shifts": "The blank only adds HfO₂ to HfO₂, which should shift nothing, yet its vacuum step lies 0.26 ± 0.05 V from that of the stack with no layer, for an unknown cause. So the zero of these shifts is unsure by about that much, and those from the blank were mostly more negative than the measured ones. This layer's mean shift is negative from the blank and positive from the stack with no layer, so the calculation doesn't show which way it moves a threshold.", "threshold_shift_of_all_cells_V": {"mean": -0.256, "standard_error": 0.082, "cells": 127, "mean_from_the_stack_with_no_layer": 0.015}, "r2SCAN": {"vacuum_step_hafnia_less_silica_eV": 0.137, "slab_gap_eV": 3.599, "highest_filled_state_shares": {"O": 0.96, "Si": 0.0, "Hf": 0.04, "Lu": 0.0, "Ge": 0.0}, "lowest_empty_state_shares": {"O": 0.64, "Si": 0.26, "Hf": 0.05, "Lu": 0.03, "Ge": 0.02}, "threshold_shift_V": -1.519, "largest_force_left_eV_per_angstrom": 0.113, "dopants": {"Ge": {"effective_coordination_number": 3.95, "oxygen_bond_angstrom": 1.755, "share_of_its_oxygens_on_Si": 0.25, "share_of_its_oxygens_on_Hf": 0.62}, "Lu": {"effective_coordination_number": 5.37, "oxygen_bond_angstrom": 2.221, "share_of_its_oxygens_on_Si": 0.35, "share_of_its_oxygens_on_Hf": 0.73}}, "Si_O_Si_bridges": 41, "oxygens_on_one_Si": 13, "O_O_bonds": 0}, "structure_from_the_learned_potentials": {"cell_angstrom": [10.5, 10.5, 29.0], "elements": "O O O O O O O O Si O Si O O O Si O Si O O Si O Si O O Si Si Si O O O Si O O O Si O Si O O O Si O O O O O O O O Si Si Si Si O Si O O O O Si O O Si O Si O Si O O O Si Si Hf O O Hf Hf O O O O Hf O O O O O Hf O Hf O O O O Hf O O Hf O Hf O Hf O O O O O O Hf O O O O Hf Hf Hf O Hf O O Hf O O O Hf O Hf O O O Hf Hf O O Hf O Hf O O O Hf O Hf O Lu O O O O Ge O Ge O O O O O O Lu Lu O Lu O Lu Lu", "tags": "001010101101101100101000000111100101010101101000101000101111001110101011212122221212212111121121211212122211222212112122112122122122112111121211111111111111111111111", "positions_angstrom": [[5.346, 7.885, 5.511], [6.791, 5.822, 5.912], [6.947, 0.198, 10.688], [0.037, 2.566, 6.727], [4.138, 5.66, 16.294], [3.437, 4.273, 8.146], [4.128, 5.302, 13.715], [1.665, 0.792, 5.759], [3.716, 9.005, 11.226], [6.692, 2.474, 9.794], [1.586, 2.216, 6.521], [7.229, 4.934, 9.796], [10.438, 7.56, 11.791], [2.336, 8.826, 7.257], [7.571, 1.154, 9.478], [1.495, 3.529, 9.567], [7.77, 0.373, 6.36], [4.191, 5.452, 5.887], [6.341, 3.853, 14.942], [1.474, 7.513, 7.734], [5.228, 4.402, 11.342], [8.383, 5.905, 6.181], [7.542, 0.557, 7.955], [5.347, 9.317, 7.707], [9.937, 8.491, 5.971], [5.214, 8.133, 8.822], [2.143, 9.734, 5.896], [0.336, 3.08, 13.883], [7.012, 6.426, 11.96], [3.907, 8.567, 9.678], [10.092, 0.54, 10.947], [5.153, 6.782, 7.906], [8.458, 3.424, 8.046], [3.702, 0.082, 11.501], [2.932, 2.97, 8.961], [4.846, 8.154, 12.034], [5.375, 6.476, 6.309], [7.32, 8.788, 12.322], [8.534, 5.994, 7.806], [2.282, 8.342, 11.667], [9.028, 3.075, 6.548], [7.438, 3.678, 12.186], [9.837, 4.933, 9.903], [8.937, 9.77, 6.06], [1.487, 5.192, 11.668], [9.098, 7.178, 5.434], [3.725, 9.862, 5.455], [1.899, 6.135, 6.954], [9.173, 1.246, 9.816], [8.52, 4.809, 8.916], [6.341, 7.775, 11.489], [2.922, 4.879, 6.715], [5.168, 9.394, 6.079], [10.449, 7.977, 7.425], [7.528, 10.4, 12.175], [0.84, 8.941, 5.192], [6.416, 7.999, 9.888], [0.45, 9.786, 10.328], [9.133, 0.003, 12.129], [1.144, 1.848, 13.172], [6.382, 10.398, 5.646], [2.355, 1.893, 7.907], [0.888, 8.264, 10.715], [3.752, 2.317, 10.188], [6.6, 3.787, 10.782], [8.192, 1.866, 5.851], [3.811, 1.721, 11.745], [2.261, 3.598, 5.923], [1.366, 7.381, 9.386], [8.988, 4.465, 5.696], [0.776, 4.595, 10.451], [3.585, 4.686, 15.116], [3.908, 2.372, 23.383], [5.068, 1.973, 12.72], [2.619, 4.125, 23.753], [2.544, 9.83, 19.488], [1.243, 4.124, 22.283], [0.12, 9.374, 21.987], [7.9, 5.867, 21.792], [7.895, 9.369, 21.792], [9.06, 3.087, 18.323], [3.905, 9.372, 23.384], [1.138, 0.562, 20.078], [5.374, 5.873, 21.985], [5.059, 7.622, 23.804], [6.176, 2.645, 17.839], [2.646, 9.372, 21.8], [6.533, 5.802, 19.411], [3.354, 8.57, 18.114], [4.901, 9.65, 17.111], [9.596, 0.223, 16.639], [7.864, 7.621, 23.745], [6.652, 0.658, 20.128], [1.935, 7.899, 14.953], [1.242, 7.625, 22.285], [9.368, 8.951, 14.564], [2.614, 0.622, 23.755], [2.997, 5.097, 19.619], [1.343, 8.011, 19.978], [3.91, 5.872, 23.381], [1.165, 0.59, 14.139], [6.494, 4.124, 22.278], [6.724, 9.115, 15.903], [10.305, 7.625, 23.808], [5.061, 4.123, 23.806], [2.616, 7.625, 23.756], [1.959, 5.661, 18.019], [4.389, 8.14, 15.941], [9.153, 9.372, 23.376], [2.65, 5.876, 21.8], [0.123, 2.374, 21.987], [5.369, 9.374, 21.988], [1.174, 2.861, 17.602], [9.155, 2.373, 23.377], [6.144, 4.95, 13.158], [7.68, 3.479, 16.846], [5.056, 0.624, 23.808], [8.12, 10.311, 15.353], [7.863, 0.625, 23.741], [10.303, 0.623, 23.805], [5.65, 1.975, 14.656], [4.657, 6.128, 19.165], [7.866, 4.126, 23.754], [6.905, 7.581, 20.23], [6.486, 0.624, 22.276], [7.897, 2.381, 21.793], [7.564, 9.384, 19.708], [0.126, 5.875, 21.992], [10.308, 4.122, 23.807], [4.129, 0.603, 18.85], [1.24, 0.624, 22.283], [9.155, 5.871, 23.379], [3.731, 3.33, 19.063], [9.708, 6.261, 18.824], [6.489, 7.624, 22.275], [0.774, 8.025, 17.232], [0.122, 4.465, 18.35], [3.78, 3.109, 15.407], [7.484, 1.762, 15.739], [2.648, 2.37, 21.801], [2.695, 7.211, 16.707], [5.371, 2.374, 21.987], [5.439, 2.241, 19.567], [9.416, 9.195, 19.025], [0.009, 1.193, 18.31], [7.057, 5.435, 17.511], [10.293, 5.901, 13.892], [7.131, 6.361, 14.421], [6.334, 4.0, 20.179], [0.219, 4.508, 14.843], [7.046, 0.524, 13.583], [0.021, 7.8, 18.803], [6.299, 9.02, 18.289], [1.814, 0.2, 17.527], [0.471, 1.662, 11.67], [1.937, 5.086, 15.081], [1.142, 4.276, 20.088], [4.663, 0.805, 15.986], [0.728, 9.642, 15.629], [3.101, 2.036, 17.284], [2.608, 2.314, 12.645], [8.772, 7.302, 13.326], [9.699, 4.425, 16.235], [1.739, 6.668, 13.228], [6.12, 6.896, 16.103]]}, "structure_after_r2SCAN": {"cell_angstrom": [10.5, 10.5, 29.0], "elements": "O O O O O O O O Si O Si O O O Si O Si O O Si O Si O O Si Si Si O O O Si O O O Si O Si O O O Si O O O O O O O O Si Si Si Si O Si O O O O Si O O Si O Si O Si O O O Si Si Hf O O Hf Hf O O O O Hf O O O O O Hf O Hf O O O O Hf O O Hf O Hf O Hf O O O O O O Hf O O O O Hf Hf Hf O Hf O O Hf O O O Hf O Hf O O O Hf Hf O O Hf O Hf O O O Hf O Hf O Lu O O O O Ge O Ge O O O O O O Lu Lu O Lu O Lu Lu", "tags": "001010101101101100101000000111100101010101101000101000101111001110101011212122221212212111121121211212122211222212112122112122122122112111121211111111111111111111111", "positions_angstrom": [[5.346, 7.885, 5.511], [6.791, 5.822, 5.912], [6.944, 0.111, 10.622], [0.037, 2.566, 6.727], [4.118, 5.309, 16.218], [3.437, 4.273, 8.146], [4.087, 5.02, 13.644], [1.665, 0.792, 5.759], [3.724, 8.985, 11.227], [6.68, 2.421, 9.727], [1.586, 2.216, 6.521], [7.201, 4.917, 9.753], [10.521, 7.311, 11.764], [2.336, 8.826, 7.257], [7.579, 1.112, 9.474], [1.434, 3.503, 9.437], [7.77, 0.373, 6.36], [4.191, 5.452, 5.887], [6.303, 3.545, 14.867], [1.474, 7.513, 7.734], [5.207, 4.285, 11.27], [8.383, 5.905, 6.181], [7.542, 0.557, 7.955], [5.347, 9.317, 7.707], [9.937, 8.491, 5.971], [5.214, 8.133, 8.822], [2.143, 9.734, 5.896], [0.253, 2.756, 13.814], [6.867, 6.304, 11.986], [3.911, 8.555, 9.674], [10.079, 0.447, 10.935], [5.153, 6.782, 7.906], [8.458, 3.424, 8.046], [3.66, 0.058, 11.474], [2.932, 2.97, 8.961], [4.92, 8.224, 12.023], [5.375, 6.476, 6.309], [7.527, 8.619, 12.109], [8.534, 5.994, 7.806], [2.307, 8.264, 11.647], [9.028, 3.075, 6.548], [7.474, 3.596, 12.077], [9.807, 4.903, 9.929], [8.937, 9.77, 6.06], [1.508, 4.885, 11.679], [9.098, 7.178, 5.434], [3.725, 9.862, 5.455], [1.899, 6.135, 6.954], [9.184, 1.19, 9.806], [8.52, 4.809, 8.916], [6.355, 7.688, 11.453], [2.922, 4.879, 6.715], [5.168, 9.394, 6.079], [10.449, 7.977, 7.425], [7.52, 10.254, 12.094], [0.84, 8.941, 5.192], [6.42, 7.918, 9.854], [0.31, 9.606, 10.342], [9.086, 0.111, 12.167], [1.193, 1.617, 13.117], [6.382, 10.398, 5.646], [2.355, 1.893, 7.907], [0.901, 8.141, 10.726], [3.705, 2.302, 10.191], [6.593, 3.734, 10.709], [8.192, 1.866, 5.851], [3.811, 1.688, 11.731], [2.261, 3.598, 5.923], [1.393, 7.324, 9.367], [8.988, 4.465, 5.696], [0.73, 4.455, 10.442], [3.554, 4.361, 15.033], [3.82, 1.884, 23.171], [5.115, 1.931, 12.639], [2.531, 3.637, 23.541], [2.469, 9.359, 19.345], [1.155, 3.636, 22.072], [0.032, 8.887, 21.775], [7.812, 5.38, 21.581], [7.807, 8.881, 21.58], [9.005, 2.674, 18.158], [3.817, 8.884, 23.172], [1.058, 0.089, 19.882], [5.286, 5.385, 21.774], [4.971, 7.134, 23.593], [6.124, 2.194, 17.642], [2.558, 8.885, 21.589], [6.426, 5.336, 19.282], [3.288, 8.156, 17.952], [4.83, 9.263, 16.96], [9.526, -0.141, 16.497], [7.776, 7.133, 23.533], [6.54, 0.149, 19.889], [1.924, 7.622, 14.839], [1.154, 7.137, 22.073], [9.352, 8.669, 14.377], [2.526, 0.135, 23.543], [2.918, 4.629, 19.434], [1.259, 7.559, 19.774], [3.822, 5.384, 23.169], [1.231, 0.307, 14.012], [6.406, 3.636, 22.066], [6.679, 8.824, 15.724], [10.217, 7.137, 23.597], [4.973, 3.635, 23.594], [2.528, 7.137, 23.545], [1.886, 5.248, 17.858], [4.343, 7.771, 15.784], [9.065, 8.884, 23.164], [2.562, 5.388, 21.588], [0.035, 1.887, 21.775], [5.281, 8.887, 21.776], [1.104, 2.465, 17.381], [9.067, 1.886, 23.165], [6.113, 4.701, 13.148], [7.622, 3.122, 16.704], [4.968, 0.136, 23.596], [8.078, 9.995, 15.19], [7.775, 0.137, 23.529], [10.215, 0.136, 23.593], [5.591, 1.658, 14.592], [4.559, 5.68, 19.012], [7.778, 3.638, 23.542], [6.805, 7.115, 20.054], [6.398, 0.136, 22.064], [7.809, 1.894, 21.581], [7.444, 8.886, 19.485], [0.038, 5.388, 21.78], [10.22, 3.634, 23.595], [4.061, 0.139, 18.655], [1.152, 0.136, 22.071], [9.067, 5.384, 23.167], [3.664, 2.864, 18.866], [9.626, 5.835, 18.644], [6.401, 7.136, 22.063], [0.687, 7.612, 17.041], [0.052, 4.057, 18.175], [3.749, 2.782, 15.304], [7.462, 1.437, 15.553], [2.56, 1.882, 21.59], [2.638, 6.825, 16.568], [5.283, 1.887, 21.776], [5.37, 1.776, 19.366], [9.298, 8.733, 18.828], [-0.06, 0.818, 18.15], [6.99, 5.024, 17.402], [10.292, 5.615, 13.788], [7.174, 6.034, 14.414], [6.257, 3.512, 19.985], [0.192, 4.213, 14.735], [6.848, 0.182, 13.475], [-0.07, 7.373, 18.604], [6.221, 8.358, 18.029], [1.734, -0.206, 17.319], [0.642, 1.456, 11.559], [1.909, 4.779, 14.988], [1.07, 3.792, 19.893], [4.578, 0.416, 15.824], [0.709, 9.327, 15.495], [3.02, 1.609, 17.106], [2.641, 2.228, 12.703], [8.75, 6.991, 13.244], [9.645, 4.114, 16.103], [1.754, 6.422, 13.147], [6.132, 6.612, 16.093]]}, "run_times": ["melt and quench of 2 cells with the learned potential PET-MAD, 64 runs (165 atoms): 2,014 to 6,081 s each on 4 vCPUs (AMD EPYC, Intel Xeon).", "r²SCAN relaxation, 128 runs (165 atoms): 111 to 1,196 s each on 16 vCPUs (AMD EPYC, Intel Xeon).", "HSE06 single point, 4 runs (165 atoms): 721 to 975 s each on 16 vCPUs (AMD EPYC, Intel Xeon)."]}